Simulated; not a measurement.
{"formula": "NaCu2TeCl8", "space_group": "P-1", "property": "orbital make-up of the electronic states", "method": {"name": "r²SCAN+U+rVV10 (U = 3 eV on Cu), with Löwdin's projections of the states", "program": "our DFT code", "known_error": "In our tests on eleven compounds of Cr to Ni, VASP's U, which acts on other orbitals than our DFT code's, gave the d states 1 to 9 points more of the valence edge, in one made the lowest empty state another band's, and moved the d states' centre up by up to 0.4 eV and the anion's p down by up to 0.6 in the five where those were compared, while another choice of orbitals often changes a share by 10 to 60% of itself."}, "notes": ["Our DFT code projects the states on free atoms' orbitals, made orthogonal by Löwdin's method, and our own script averages over energy, so counts and shares are approximate.", "A shell's centre is the mean energy of the middle 80% of its filled states, over all its element's atoms, and its marks are the means around their 10% and 90% points. Its count includes its share of the bonds, so a formally empty shell has one too.", "Energies are from the valence-band top, and states are counted down to −12 eV, or −17 for Te 5s, Te 5p and Cl 3p. A shell may have gaps between its marks, so its centre is a mean and needn't be a level. Weight in a distant band can pull a mark far out, and the centre too.", "The U lowers the filled states of the shell that it acts on and raises the empty ones, so these figures depend on its size.", "The shares of the highest filled and the lowest empty state are means over any states that are degenerate with them. Those within 0.3 eV can differ, since a flatter band nearby can outweigh that state.", "The rest of the states lies in shells that aren't named, such as most elements' outer s, or in no orbital, as between the atoms. Most metals' empty p shells aren't projected on, so their neighbours' counts and shares take in part of that weight.", "These states are calculated without spin–orbit coupling, which would split Te 5p.", "The remaining notes are on the crystal's structure and ground state.", "In our tests on five chlorides and bromides, the gap in r²SCAN with a U was up to 1.5 eV too narrow.", "r²SCAN+U+rVV10 can choose the wrong magnetic order, or give one to a crystal that really has none."], "caution": "The crystal's structure or ground state is in some doubt; see the notes after the results.", "structure": {"cell": {"a": 6.199, "b": 6.4, "c": 7.986, "alpha": 108.82, "beta": 89.42, "gamma": 102.82}, "sites": [["Na", "1a", 0, 0, 0], ["Cu", "2i", 0.5318, 0.3476, 0.8228], ["Te", "1b", 0, 0, 0.5], ["Cl", "2i", 0.102, 0.7352, 0.2028], ["Cl", "2i", 0.1155, 0.7735, 0.6737], ["Cl", "2i", 0.3937, 0.2532, 0.5418], ["Cl", "2i", 0.4342, 0.2692, 0.0688]], "relaxed_in": "r²SCAN+U+rVV10 (U = 3 eV on Cu)", "starting_structure": "a calculated one from the Alexandria database"}, "values": {"filled_shells": {"Cu 3d": {"electrons_per_atom": 9.6, "centre_eV": -2.68, "lower_mark_eV": -4.3, "upper_mark_eV": -1.0}, "Te 5s": {"electrons_per_atom": 2.0, "centre_eV": -11.05, "lower_mark_eV": -16.3, "upper_mark_eV": -1.0}, "Te 5p": {"electrons_per_atom": 2.6, "centre_eV": null, "lower_mark_eV": null, "upper_mark_eV": -4.0}, "Cl 3p": {"electrons_per_atom": 5.5, "centre_eV": -2.78, "lower_mark_eV": -5.0, "upper_mark_eV": -1.1}}, "shares_within_0.3_eV_of_the_valence_band_top_percent": {"Cu 3d": 55, "Cl 3p": 39, "Te 5s": 3, "Te 5p": 1, "the rest": 2}, "shares_within_0.3_eV_of_the_conduction_band_bottom_percent": {"Cu 3d": 58, "Cl 3p": 37, "Te 5p": 1, "Te 5s": 1, "the rest": 3}, "shares_of_the_highest_filled_state_percent": {"Cl 3p": 50, "Cu 3d": 43, "Te 5s": 6, "the rest": 2}, "shares_of_the_lowest_empty_state_percent": {"Cu 3d": 62, "Cl 3p": 32, "Te 5p": 2, "the rest": 4}, "other_spins_edge_below_the_valence_band_top_eV": 0.36, "other_spins_edge_above_the_conduction_band_bottom_eV": 2.0, "top_and_bottom_have_opposite_spins": false}, "ground_state": {"method": "r²SCAN+U+rVV10", "program": "our DFT code", "energy_above_hull_meV_per_atom": 44, "magnetic_order": "ferromagnetic", "kind_of_order_is_decided_in_this_method": false}, "notes_on_the_results": {"notes": ["Part of Te 5p lies far down, among the s bands, which pull its lower mark down to −15.1 eV, and can pull its centre too, which comes out at −6.31 eV, so neither is given as a value.", "The remaining notes are on the crystal's structure and ground state.", "The crystal's relaxation moved far from the starting structure.", "The crystal's strongest bonds, judged by their lengths, formed layers before its relaxation, and now form a three-dimensional network.", "The magnetic order is undecided, since the lowest states are too close to rank with confidence.", "The gap depends on the order: in r²SCAN+U+rVV10 and on the same k-points, another state, with opposed spins and no net moment, has a gap that is 0.11 eV wider.", "The electrons with a U may settle in several states, and this is the lowest that a search found in this cell."]}, "run_times": {"this_property": ["Our DFT code, r²SCAN+U+rVV10 single point with density of states (12 atoms, 100 k-points, 720-point k-mesh for the density of states, spin-polarised): 3.1 min on 16 vCPUs (Intel Xeon)."]}}